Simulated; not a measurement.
{"formula": "V6PtSb", "space_group": "Pm-3", "property": "magnetic moments under pressure", "method": {"name": "r²SCAN, from cells of slightly less and more volume with the shape and atoms relaxed, at 0 K", "program": "dft", "known_error": "In our tests of r²SCAN on three strongly magnetic metals, the net moment's fall with pressure was within 12% of the measured one in two of them, but three times too small in YFe₂, and in 29 crystals whose d ln m/d ln V was 1 or more, another meta-GGA found no magnetic order in half, and typically differed by a factor of two in the rest."}, "notes": ["The values leave out spin–orbit coupling.", "The remaining notes are on the crystal's structure and ground state.", "r²SCAN can give a metal moments that are too large, or that the real one lacks, and can choose the wrong order."], "caution": "Some of these results are doubtful; see the notes after them.", "values": {"log_moment_slope_with_log_volume": 7.92, "hydrostatic_bulk_modulus_GPa": 179}, "structure": {"cell": {"a": 4.865}, "sites": [["V", "6f", 0.2436, 0, 0.5], ["Pt", "1a", 0, 0, 0], ["Sb", "1b", 0.5, 0.5, 0.5]], "relaxed_in": "r²SCAN", "starting_structure": "a calculated one from the Open Quantum Materials Database"}, "ground_state": {"method": "r²SCAN", "program": "dft", "energy_above_hull_meV_per_atom": 63, "magnetic_order": "antiferromagnetic"}, "notes_on_the_results": {"notes": ["With 2% less and more volume (steps of 0.02 in ln V), and the shape and atoms relaxed, in the same magnetic order, the pressure changes by +3.78 and −3.39 GPa, which is a bulk modulus of 179 GPa.", "The integral of the spin density's size, which is 0.50 μB per atom, changes by −15.64% when squeezed and by +16.03% when stretched, so d ln m/d ln V is 7.92.", "Its elastic constants didn't settle whether the structure is mechanically stable, and these results are for it with its symmetry kept.", "The remaining notes are on the crystal's structure and ground state.", "In its magnetic order, a distortion strains the crystal by up to 0.4% and shifts atoms by up to 0.01 Å, which is averaged out in the structure that is given."]}, "run_times": {"this_property": ["r²SCAN relaxation in a fixed cell, 6 runs (16 atoms, 350 k-points, spin-polarised): from 57 s (2 steps) to 1.7 min (4 steps) on 16 vCPUs, summing to 8.2 min."]}}